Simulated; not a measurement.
{"formula": "KScS2", "space_group": "R-3m", "property": "large polarons", "method": {"name": "r²SCAN, by Fröhlich's model and Feynman's solution of it, from the band masses, the Born charges and the vibrations at Γ", "program": "dft", "known_error": "In our tests on six simple semiconductors and halides, the electrons' coupling lay within 20% of the value that follows from measurements in five (listed by Devreese, arXiv:cond-mat/0004497) and was half of it in CuCl (whose measured phonon we took from memory), and holes, edges of d or f bands and compounds of Pb, Bi or Po weren't tested."}, "notes": ["Masses are in electron masses, at the polar phonons' energy from each band edge, and α is the Fröhlich coupling. The model leaves out short-range forces, which can trap a carrier whatever its α.", "Here k is in the reciprocal vectors of the cell that is given.", "The remaining notes are on the crystal's structure and ground state.", "The gap in r²SCAN is typically 20 to 30% too narrow, by our tests."], "structure": {"cell": {"a": 3.827, "c": 21.758}, "sites": [["K", "3a", 0, 0, 0], ["Sc", "3b", 0, 0, 0.5], ["S", "6c", 0, 0, 0.231]], "relaxed_in": "r²SCAN", "starting_structure": "a measured one from the Crystallography Open Database"}, "values": {"electron_frohlich_coupling": 1.92, "electron_polaron_binding_meV": 83, "electron_polaron_mass_m_e": 1.1, "hole_frohlich_coupling": 1.83, "hole_polaron_binding_meV": 78, "hole_polaron_mass_m_e": 1.1, "mean_longitudinal_polar_phonon_meV": 42}, "ground_state": {"method": "r²SCAN", "program": "dft", "energy_above_hull_meV_per_atom": 0, "magnetic_order": "none"}, "notes_on_the_results": {"notes": ["ε∞ is 5.11 and ε₀ is 13.0, and 1/ε∞ − 1/ε₀, as a mean over directions, is 0.117. The longitudinal polar modes that screen most lie between 35 and 46 meV.", "Electrons, at the zone-boundary point k = (0, 0.5, 1): the conductivity mass is 0.73, and α uses ⟨√m⟩² = 0.83. Summed over the polar modes, α is 1.92, and with a mean phonon of 42 meV the length √(ħ/2mω) is 10.4 Å. The polaron is bound by 83.1 meV, and its mass is 1.1. With the band's anisotropy, the coupling is taken to add to the polaron's mass as α = 2.22 would in a round band. By direction and band, the masses run from about 0.42 to 2.5 or more, so one mass stands for them only roughly.", "Holes, at Γ: the conductivity mass is 0.69, and α uses ⟨√m⟩² = 0.75, over 2 bands. Summed over the polar modes, α is 1.83, and with a mean phonon of 42 meV the length √(ħ/2mω) is 11.0 Å. The polaron is bound by 78.3 meV, and its mass is 1.1. With the band's anisotropy, the coupling is taken to add to the polaron's mass as α = 2.18 would in a round band. The bands' mixing, which is left out, would make the polaron heavier. By direction and band, the masses run from about 0.25 to 2.8 or more, so one mass stands for them only roughly."]}, "run_times": {"this_property": ["r²SCAN DFPT Γ-point phonons, permittivity and Born charges with their ground state (4 atoms, 196 k-points, further k-points of its own for the field's response): 17 s on 4 vCPUs (AMD EPYC).", "r²SCAN single point with band energies, 2 runs (4 atoms, 108 k-points): 4 s (bands at 98 k-points) and 5 s (bands at 56 k-points) on 4 vCPUs (AMD EPYC).", "Together these used 1.7 vCPU-minutes."]}}